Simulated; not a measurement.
{"subject": "A step of wet etching: the Zn–O bond of Zn(OH)(H₂O)₂–OGa(OH)₂(H₂O), attacked in water by H₂O₂, keeping its O–O bond, with 3 further water molecules", "context": "The cluster is a free molecule that stands for one site of an oxide of In, Ga, Zn or Sn, such as IGZO or ITO, with no lattice to hold it. A metal starts with at most four neighbours here, fewer than it has in many solids, and so may react far more easily than its film. Its levels include its uptake of water, which is taken to be fast, so they aren't like for like with a nonmetal's. It can take up only the case's own few waters, which it shares with any second metal, so it may still have too few. The etchant is met in peroxide baths. Clusters and etchants are crossed systematically, so this needn't be a workable etch, and one step's rate isn't a film's etch rate.", "cluster_smiles": "[OH][Ga]([OH])(<-[OH2])[O:2][Zn:1]([OH])(<-[OH2])<-[OH2]", "etchant_smiles": "[OH:3]O", "numbered_atoms": "1 is the centre, 2 leaves it, and 3 or an atom like it attacks. Protons on N, O, S and halogens are free to move, so the names are of the starting forms.", "total_charge": 0, "method": {"search": "A learned potential (OrbMol-v2), with a correction for the solvent that we fitted to DFT, searched at random for the complexes, intermediates and saddles, with protons passing directly or by way of the other molecules. It kept only paths on which the named etchant breaks the named bond, though a water may bind the centre too, and which leave the cluster's other bonds whole. So an attack by another of the molecules, on another bond or on a capping group may be faster. It also left out structures with a further bridge to a metal, which can be much lower. Most of that search ran on a quicker network that we taught to copy the potential, which then refined the lowest. A second search tried more of the waters on each metal, and other ways of sharing them and their protons, at the minima and saddles of the likelier paths, and a third did so again at those that then seemed to decide the barrier. DFT converged those that seemed clearly lower, and ωB97M-V chose among them. B3LYP-D4 binds each of a metal's ligands about 10 kJ/mol more weakly than ωB97M-V. That, and its liking for H₃O⁺, were then allowed for in choosing those forms, the paths and the side wells. All structures are closed shells, so no path by way of radicals, or of the solid's own electrons and holes, was searched.", "structures_and_vibrations": "B3LYP-D4 in PySCF, in a C-PCM continuum of water with SMD's radii (but at least 2 Å for metals), then converged the lowest candidates, followed each saddle downhill to both its ends by relaxations in short steps, and gave the vibrations, by differences of its forces. Its basis is def2-SVP on H to F, and def2-TZVP on heavier atoms without the main groups' f functions, with diffuse functions on N, chalcogens and halogens. Every structure, vibration and energy here is from DFT or beyond. ", "energies": "Final energies are single points by PySCF, in the def2-TZVPD basis with density fitting, in SMD's continuum of water at 25 °C, with SMD18's radii for Br and I and at least 2 Å for each metal. Elements past Kr have def2's scalar-relativistic core potentials, and there is no other relativity, no spin–orbit coupling and no counterpoise correction. The second continuum is C-PCM, with 1.2 times the van der Waals radii (1.32 Å for H, and at least 2.4 Å for metals) and no surface tensions. The values in a vacuum are on the same structures. There most ions with two or more negative charges don't bind their last electrons, which only the basis holds in. CCSD(T) is a composite estimate of its basis limit in a vacuum, with ωB97M-V's solvation energy added: Hartree–Fock in quadruple zeta, MP2's correlation extrapolated from triple and quadruple zeta (both by PySCF), and Psi4's DLPNO-CCSD(T) less its local MP2 in triple zeta, with its normal cut-offs, but for a tight one on pairs and looser ones on triples. The bases are jun-cc-pV(n+d)Z for H, B to F and Al to Cl, cc-pwCVnZ for the d block, and aug-cc-pwCVnZ less its highest diffuse shell for the heavier p block, with core potentials from Cu on. The d block's outer cores and the heavier p block's d shells are correlated, and other cores are frozen. On 14 small reactions of ours, the local approximation was 0.014 eV (0.6% of their mean size) from canonical CCSD(T) on average, and at most 0.04 eV (3%), and bound every complex a little too weakly.", "charges_and_bond_orders": "Charges, Wiberg's bond orders (both in intrinsic atomic orbitals) and frontier levels are ωB97M-V's in SMD. Atoms are numbered by their lines in that point's own structure, and angles are in degrees.", "free_energies": "A free energy adds to each method's energy the zero-point and thermal terms of a rigid rotor and harmonic oscillator, with Grimme's free-rotor entropy for soft modes, at 1 mol/L. Each state is the lowest arrangement that was found for it, with no symmetry number or entropy of conformers, so values are for one bond. Changes of conformer and of hydrogen bonds, the moves of protons away from an intermediate's centre or within the reactants' and products' complexes, and a metal's uptake of water are all taken to be fast.", "barriers_and_rates": "The barrier is the largest rise in free energy along the path, from the separate reactants, their complex, or any intermediate that is reached before that rise's top. B3LYP-D4, with estimated thermal terms, judges which minima off the path are so reached. But where such a minimum seemed deep enough to raise the barrier, and its way in lay within about 30 kJ/mol of that top, ωB97M-V at 25 °C settles it for all methods. Every method's barrier is along the path that is lowest by ωB97M-V, which needn't be its own lowest. Rates are Eyring's, with no tunnelling or recrossing. The continuum is that of pure water at 25 °C at every temperature, which is a rough stand-in for a hot or concentrated bath, and its own entropy is counted in the energy. Bringing molecules together costs a gas's entropy here, so a barrier from the separate reactants probably grows too fast with temperature, by roughly 15 kJ/mol in 100 K, and these rates give no reliable activation energy."}, "known_errors": "These calculations missed their check against measurements, in every method. On 31 measured rates of molecules in water, ωB97M-V's barriers are 13 kJ/mol (17%) off on average, which is over a hundredfold in rate. It orders 49 of 53 clearly different pairs of molecules' rates rightly, but its differences are about as far off as the measured ones are large. Against 19 etch rates of Si, Ge and their compounds, each taken as one site's barrier, it's 27 kJ/mol (30%) off, and orders only 16 of 21 clear pairs rightly, so it doesn't predict selectivities. Its 22 activation energies are 30 kJ/mol (51%) too low on average. No molecule tested an oxidation, fluoride's attack on Si, or any bond of Si or Ge but Si–O, and nothing tested HfO₂, ZrO₂, a low-k film or any III–V compound but AlN. For metals, ωB97M-V's barriers are 15 kJ/mol (29%) too low on average for eight exchanges on dissolved Al and Ga. Against nine etch rates of metals' oxides they are 44 (54%) too low, and order only 8 of 14 clear pairs rightly. In our own tests, three new searches in place of the one, with an earlier and less thorough way of following them up, moved 102 barriers by 4 kJ/mol (6%) on average, 13 of them by over 10, and by at most 26. Converging and vibrating the structures again in a triple-zeta basis on every atom moved 21 smaller cases' barriers by 1.2 kJ/mol (1.4%) on average, and by at most 4. The forces leave out the grid's response. Adding it, on a finer grid, moved 34 structures' free energies by 0.3 kJ/mol on average (0.4% of a typical barrier), and by at most 3.", "separate_reactants": {"about": "The zero of every level is the cluster alone at 1 mol/L, and the etchant together with its waters at 1 mol/L, each in the continuum. The cluster's form has OH(Ga) and OH(Ga)(Zn) in place of the named form's O(Ga)(Zn) and OH₂(Ga), since none was found that is clearly lower by ωB97M-V. Its metal has taken up no more water there, so the other levels include any that it then binds.", "cluster": {"centre": "Zn2", "centre's_charge": 1.56, "centre's_neighbours": [{"atoms": "Zn2–O5", "group": "OH(Ga), which leaves", "length_ang": 2.011, "bond_order": 0.14, "charge": -0.97, "hydrogen_bonds_accepted": 0}, {"atoms": "Zn2–O1", "group": "OH", "length_ang": 1.886, "bond_order": 0.29, "charge": -1.19, "hydrogen_bonds_accepted": 0, "angle_from_the_leaving_atom": 126}, {"atoms": "Zn2–O3", "group": "OH₂", "length_ang": 2.064, "bond_order": 0.13, "charge": -0.84, "hydrogen_bonds_accepted": 0, "angle_from_the_leaving_atom": 96}, {"atoms": "Zn2–O4", "group": "OH₂", "length_ang": 2.059, "bond_order": 0.12, "charge": -0.85, "hydrogen_bonds_accepted": 0, "angle_from_the_leaving_atom": 97}], "highest_filled_eV": -10.347, "lowest_empty_eV": 0.293}, "etchant_with_its_waters": {"molecules": "H₂O₂ + 3 H₂O", "highest_filled_eV": -10.452}}, "mechanism": "binding first: the metal takes a new group, beside its waters or in place of one, and the bond breaks afterwards", "lowest_path_found": [{"point": "the reactants' complex", "molecules": "GaZnH₁₃O₉ + H₂O₂ + H₂O", "free_energy_at_25_C_kJ_per_mol": {"ωB97M-V": -8.2, "r²SCAN-D4": -18.9, "LC-ωPBE-D3(BJ)": 1.3, "ωB97M-V in C-PCM": -20.5}, "energy_without_thermal_terms_by_ωB97M-V_kJ_per_mol": -74.8, "centre": "Zn6", "centre's_charge": 1.56, "centre's_neighbours": [{"atoms": "Zn6–O5", "group": "OH(Ga), which leaves", "length_ang": 2.108, "bond_order": 0.11, "charge": -0.95, "hydrogen_bonds_accepted": 0}, {"atoms": "Zn6–O7", "group": "OH", "length_ang": 2.013, "bond_order": 0.18, "charge": -0.99, "hydrogen_bonds_accepted": 2, "angle_from_the_leaving_atom": 94}, {"atoms": "Zn6–O8", "group": "OH₂", "length_ang": 2.184, "bond_order": 0.1, "charge": -0.82, "hydrogen_bonds_accepted": 0, "angle_from_the_leaving_atom": 85}, {"atoms": "Zn6–O9", "group": "OH₂", "length_ang": 2.189, "bond_order": 0.1, "charge": -0.83, "hydrogen_bonds_accepted": 0, "angle_from_the_leaving_atom": 94}, {"atoms": "Zn6–O12", "group": "OH₂", "length_ang": 2.18, "bond_order": 0.1, "charge": -0.82, "hydrogen_bonds_accepted": 0, "angle_from_the_leaving_atom": 92}, {"atoms": "Zn6–O13", "group": "OH₂", "length_ang": 2.202, "bond_order": 0.09, "charge": -0.8, "hydrogen_bonds_accepted": 0, "angle_from_the_leaving_atom": 170}]}, {"point": "saddle 1", "what": "Between the two ends of its descents, Zn6–O11 forms, H25 moves from O11 to O13 and H29 moves from O13 to O7.", "unstable_mode_per_cm": "582i", "that_mode_mostly_changes": ["O13–H29", "O7–H29", "O13–H25"], "free_energy_at_25_C_kJ_per_mol": {"ωB97M-V": 18.1, "PBE0-D3(BJ)": 7.1, "r²SCAN-D4": -6.6, "LC-ωPBE-D3(BJ)": 16.6, "ωB97M-V in C-PCM": 7.5}, "energy_without_thermal_terms_by_ωB97M-V_kJ_per_mol": -36.9, "centre": "Zn6", "centre's_charge": 1.56, "centre's_neighbours": [{"atoms": "Zn6–O5", "group": "OH(Ga), which leaves", "length_ang": 2.006, "bond_order": 0.15, "charge": -0.96, "hydrogen_bonds_accepted": 0}, {"atoms": "Zn6–O7", "group": "OH₂", "length_ang": 2.005, "bond_order": 0.18, "charge": -0.92, "hydrogen_bonds_accepted": 0, "angle_from_the_leaving_atom": 118}, {"atoms": "Zn6–O8", "group": "OH₂", "length_ang": 2.125, "bond_order": 0.11, "charge": -0.84, "hydrogen_bonds_accepted": 0, "angle_from_the_leaving_atom": 94}, {"atoms": "Zn6–O9", "group": "OH₂", "length_ang": 2.049, "bond_order": 0.14, "charge": -0.84, "hydrogen_bonds_accepted": 0, "angle_from_the_leaving_atom": 120}, {"atoms": "Zn6–O11", "group": "OH(O)", "length_ang": 2.23, "bond_order": 0.1, "charge": -0.53, "hydrogen_bonds_accepted": 0, "angle_from_the_leaving_atom": 87}], "other_changing_bonds": [{"atoms": "O7–H29", "length_ang": 1.13, "bond_order": 0.51}, {"atoms": "O11–H25", "length_ang": 1.096, "bond_order": 0.55}, {"atoms": "O13–H25", "length_ang": 1.367, "bond_order": 0.31}, {"atoms": "O13–H29", "length_ang": 1.316, "bond_order": 0.35}]}, {"point": "intermediate 1", "what": "an intermediate with the bond whole, and a new group other than water on the metal", "molecules": "GaZnH₁₁O₉ + 3 H₂O", "free_energy_at_25_C_kJ_per_mol": {"ωB97M-V": -3.3, "PBE0-D3(BJ)": -1.2, "r²SCAN-D4": -14.7, "LC-ωPBE-D3(BJ)": 4.9, "ωB97M-V in C-PCM": -10.0}, "energy_without_thermal_terms_by_ωB97M-V_kJ_per_mol": -75.5, "centre": "Zn6", "centre's_charge": 1.56, "centre's_neighbours": [{"atoms": "Zn6–O5", "group": "OH(Ga), which leaves", "length_ang": 2.014, "bond_order": 0.14, "charge": -0.96, "hydrogen_bonds_accepted": 0}, {"atoms": "Zn6–O7", "group": "OH₂", "length_ang": 2.132, "bond_order": 0.11, "charge": -0.83, "hydrogen_bonds_accepted": 0, "angle_from_the_leaving_atom": 89}, {"atoms": "Zn6–O8", "group": "OH₂", "length_ang": 2.203, "bond_order": 0.1, "charge": -0.83, "hydrogen_bonds_accepted": 0, "angle_from_the_leaving_atom": 90}, {"atoms": "Zn6–O9", "group": "OH₂", "length_ang": 2.051, "bond_order": 0.15, "charge": -0.82, "hydrogen_bonds_accepted": 0, "angle_from_the_leaving_atom": 126}, {"atoms": "Zn6–O10", "group": "O(O)", "length_ang": 2.009, "bond_order": 0.17, "charge": -0.65, "hydrogen_bonds_accepted": 2, "angle_from_the_leaving_atom": 113}]}, {"point": "saddle 2", "what": "Between the two ends of its descents, Zn6–O5 breaks.", "unstable_mode_per_cm": "65i", "that_mode_mostly_changes": ["O5–Zn6"], "free_energy_at_25_C_kJ_per_mol": {"ωB97M-V": 16.8, "PBE0-D3(BJ)": 9.5, "r²SCAN-D4": 1.3, "LC-ωPBE-D3(BJ)": 17.4, "ωB97M-V in C-PCM": 14.9}, "energy_without_thermal_terms_by_ωB97M-V_kJ_per_mol": -50.7, "centre": "Zn6", "centre's_charge": 1.55, "centre's_neighbours": [{"atoms": "Zn6–O5", "group": "OH(Ga), which leaves", "length_ang": 2.837, "bond_order": 0, "charge": -0.89, "hydrogen_bonds_accepted": 1}, {"atoms": "Zn6–O7", "group": "OH₂", "length_ang": 2.069, "bond_order": 0.12, "charge": -0.84, "hydrogen_bonds_accepted": 0, "angle_from_the_leaving_atom": 165}, {"atoms": "Zn6–O8", "group": "OH₂", "length_ang": 2.011, "bond_order": 0.16, "charge": -0.86, "hydrogen_bonds_accepted": 0, "angle_from_the_leaving_atom": 77}, {"atoms": "Zn6–O9", "group": "OH₂", "length_ang": 2.014, "bond_order": 0.15, "charge": -0.85, "hydrogen_bonds_accepted": 0, "angle_from_the_leaving_atom": 90}, {"atoms": "Zn6–O11", "group": "O(O)", "length_ang": 1.953, "bond_order": 0.22, "charge": -0.71, "hydrogen_bonds_accepted": 1, "angle_from_the_leaving_atom": 77}]}, {"point": "the products' complex", "molecules": "ZnH₉O₆⁺ + GaH₄O₄⁻ + 2 H₂O", "free_energy_at_25_C_kJ_per_mol": {"ωB97M-V": 6.6, "PBE0-D3(BJ)": 5.8, "r²SCAN-D4": -4.3, "LC-ωPBE-D3(BJ)": 14.0, "ωB97M-V in C-PCM": -1.3}, "energy_without_thermal_terms_by_ωB97M-V_kJ_per_mol": -61.2, "centre": "Zn6", "centre's_charge": 1.55, "centre's_neighbours": [{"atoms": "Zn6–O5", "group": "OH(Ga), which leaves", "length_ang": 6.188, "bond_order": 0, "charge": -0.94, "hydrogen_bonds_accepted": 0}, {"atoms": "Zn6–O8", "group": "OH₂", "length_ang": 2.058, "bond_order": 0.14, "charge": -0.85, "hydrogen_bonds_accepted": 0}, {"atoms": "Zn6–O9", "group": "OH₂", "length_ang": 2.046, "bond_order": 0.14, "charge": -0.86, "hydrogen_bonds_accepted": 0}, {"atoms": "Zn6–O11", "group": "O(O)", "length_ang": 1.97, "bond_order": 0.21, "charge": -0.77, "hydrogen_bonds_accepted": 0}, {"atoms": "Zn6–O12", "group": "OH₂", "length_ang": 2.172, "bond_order": 0.1, "charge": -0.84, "hydrogen_bonds_accepted": 0}, {"atoms": "Zn6–O13", "group": "OH₂", "length_ang": 2.185, "bond_order": 0.1, "charge": -0.82, "hydrogen_bonds_accepted": 0}]}], "barrier": {"at_25_C_kJ_per_mol": {"ωB97M-V": 26.4, "r²SCAN-D4": 20.3, "ωB97M-V in C-PCM": 35.4}, "range_over_the_methods_kJ_per_mol": 23.4, "that_range_as_percent_of_ωB97M-V's_barrier": 89, "by_ωB97M-V_it_runs": "from the reactants' complex to saddle 1", "its_parts_by_ωB97M-V_kJ_per_mol": {"energy_in_a_vacuum": 36.1, "the_continuum": 1.9, "zero_point_energy": -14.9, "thermal_enthalpy": -3.7, "minus_T_times_entropy": 7.0}, "the_same_rise_by_the_structures'_B3LYP-D4_kJ_per_mol": 12.1}, "rates": [{"celsius": 25, "barrier_by_ωB97M-V_kJ_per_mol": 26.4, "log10_of_the_rate_per_second_with_1_mol_per_L_of_etchant": {"ωB97M-V": 8.2, "PBE0-D3(BJ)": 10.7, "r²SCAN-D4": 9.2, "LC-ωPBE-D3(BJ)": 9.8, "ωB97M-V in C-PCM": 6.6}}, {"celsius": 80, "barrier_by_ωB97M-V_kJ_per_mol": 30.3, "log10_of_the_rate_per_second_with_1_mol_per_L_of_etchant": {"ωB97M-V": 8.4, "PBE0-D3(BJ)": 9.7, "r²SCAN-D4": 9.7, "LC-ωPBE-D3(BJ)": 8.5, "ωB97M-V in C-PCM": 7.4}}], "other_minima": [{"point": "intermediate 2", "what": "an intermediate with the bond whole, and a new group other than water on the metal", "molecules": "GaZnH₁₃O₁₀ + 2 H₂O", "free_energy_at_25_C_kJ_per_mol": {"ωB97M-V": -1.0, "PBE0-D3(BJ)": 1.9, "r²SCAN-D4": -13.3, "LC-ωPBE-D3(BJ)": 6.5, "ωB97M-V in C-PCM": -12.3}, "energy_without_thermal_terms_by_ωB97M-V_kJ_per_mol": -66.0, "centre": "Zn6", "centre's_charge": 1.55, "centre's_neighbours": [{"atoms": "Zn6–O5", "group": "OH(Ga), which leaves", "length_ang": 2.122, "bond_order": 0.11, "charge": -0.93, "hydrogen_bonds_accepted": 1}, {"atoms": "Zn6–O7", "group": "OH", "length_ang": 2.006, "bond_order": 0.19, "charge": -1.0, "hydrogen_bonds_accepted": 2, "angle_from_the_leaving_atom": 93}, {"atoms": "Zn6–O8", "group": "OH₂", "length_ang": 2.207, "bond_order": 0.09, "charge": -0.8, "hydrogen_bonds_accepted": 0, "angle_from_the_leaving_atom": 173}, {"atoms": "Zn6–O9", "group": "OH₂", "length_ang": 2.121, "bond_order": 0.12, "charge": -0.83, "hydrogen_bonds_accepted": 0, "angle_from_the_leaving_atom": 89}, {"atoms": "Zn6–O10", "group": "OH(O)", "length_ang": 2.36, "bond_order": 0.07, "charge": -0.47, "hydrogen_bonds_accepted": 0, "angle_from_the_leaving_atom": 93}, {"atoms": "Zn6–O12", "group": "OH₂", "length_ang": 2.135, "bond_order": 0.11, "charge": -0.83, "hydrogen_bonds_accepted": 0, "angle_from_the_leaving_atom": 93}]}], "ways_into_side_wells": [{"from": "intermediate 1", "to": "intermediate 2", "point": "saddle 3", "what": "Between the two ends of its descents, H25 moves from O13 to O11 and H29 moves from O7 to O13.", "unstable_mode_per_cm": "814i", "that_mode_mostly_changes": ["O13–H29", "O7–H29"], "free_energy_at_25_C_kJ_per_mol": {"ωB97M-V": 10.8, "PBE0-D3(BJ)": 12.7, "r²SCAN-D4": -7.6, "LC-ωPBE-D3(BJ)": 18.9, "ωB97M-V in C-PCM": -6.2}, "energy_without_thermal_terms_by_ωB97M-V_kJ_per_mol": -43.0, "centre": "Zn6", "centre's_charge": 1.56, "centre's_neighbours": [{"atoms": "Zn6–O5", "group": "OH(Ga), which leaves", "length_ang": 2.063, "bond_order": 0.13, "charge": -0.95, "hydrogen_bonds_accepted": 0}, {"atoms": "Zn6–O7", "group": "OH₂", "length_ang": 2.041, "bond_order": 0.17, "charge": -0.95, "hydrogen_bonds_accepted": 0, "angle_from_the_leaving_atom": 175}, {"atoms": "Zn6–O8", "group": "OH₂", "length_ang": 2.165, "bond_order": 0.1, "charge": -0.8, "hydrogen_bonds_accepted": 0, "angle_from_the_leaving_atom": 88}, {"atoms": "Zn6–O9", "group": "OH₂", "length_ang": 2.117, "bond_order": 0.12, "charge": -0.85, "hydrogen_bonds_accepted": 0, "angle_from_the_leaving_atom": 90}, {"atoms": "Zn6–O11", "group": "OH(O)", "length_ang": 2.294, "bond_order": 0.07, "charge": -0.48, "hydrogen_bonds_accepted": 0, "angle_from_the_leaving_atom": 91}, {"atoms": "Zn6–O14", "group": "OH₂", "length_ang": 2.205, "bond_order": 0.09, "charge": -0.82, "hydrogen_bonds_accepted": 0, "angle_from_the_leaving_atom": 86}], "other_changing_bonds": [{"atoms": "O7–H29", "length_ang": 1.203, "bond_order": 0.44}, {"atoms": "O11–H25", "length_ang": 1.024, "bond_order": 0.65}, {"atoms": "O13–H25", "length_ang": 1.554, "bond_order": 0.19}, {"atoms": "O13–H29", "length_ang": 1.22, "bond_order": 0.43}]}], "net_reaction": {"about": "That bond's reaction with the neutral reagent, between separate molecules in the continuum with no explicit water, each at 1 mol/L but for water, which is pure. The form of [OH][Zn](<-[OH2])(<-[OH2])[O][Ga]([OH])([OH])<-[OH2] that is used has OH(Ga) and OH(Ga)(Zn) in place of the named form's O(Ga)(Zn) and OH₂(Ga), since none was found that is clearly lower by ωB97M-V. Against eight measured equilibria, ωB97M-V's net reactions are 28 kJ/mol (109%) too favourable for the four in which HF replaces a borate's OH, and 6 (47%) off on average for the rest.", "smiles": "OO + [OH][Zn](<-[OH2])(<-[OH2])[O][Ga]([OH])([OH])<-[OH2] >> O[O][Zn]([OH])(<-[OH2])<-[OH2] + [OH][Ga]([OH])([OH])<-[OH2]", "free_energy_at_25_C_kJ_per_mol": {"ωB97M-V": 67.9, "PBE0-D3(BJ)": 74.4, "r²SCAN-D4": 71.7, "LC-ωPBE-D3(BJ)": 73.0, "CCSD(T)": 65.1, "ωB97M-V in C-PCM": 85.8}, "energy_without_thermal_terms_by_ωB97M-V_kJ_per_mol": 89.3}, "other_saddles_or_held_points": {"about": "These are the structures' own B3LYP-D4 energies, with no thermal terms, above the reactants' complex. None is on the paths above.", "list": [{"between": ["the reactants' complex", "intermediate 2"], "is_a_saddle": true, "energy_kJ_per_mol": 1.1, "changing_bonds_ang": ["Zn–O 2.86"]}, {"between": ["the products' complex", "intermediate 2"], "is_a_saddle": true, "energy_kJ_per_mol": 23.4, "changing_bonds_ang": ["O–Zn 2.90"]}, {"between": ["the reactants' complex", "the products' complex"], "is_a_saddle": true, "energy_kJ_per_mol": 25.2, "changing_bonds_ang": ["O–Zn 2.70", "Zn–O 2.37"]}]}, "starts_in_the_search": 11454, "series": ["Zn(OH)(H₂O)₂ bound to a metal through O, in which what changes is the group that leaves", "Zn(OH)(H₂O)₂–OGa(OH)₂(H₂O) with each etchant"], "structures_ang": {"the separate cluster": ["O -1.766 -0.683 -3.042", "Zn -0.853 -0.131 -1.487", "O -1.655 1.372 -0.321", "O 0.998 0.694 -1.856", "O -0.300 -1.306 0.049", "Ga 0.773 -0.483 1.394", "O -0.470 0.799 1.933", "O 1.454 -1.656 2.628", "O 2.139 0.405 0.481", "H -2.630 -1.054 -2.815", "H -1.282 1.260 0.613", "H -2.621 1.342 -0.241", "H 1.544 0.648 -1.005", "H 0.982 1.625 -2.127", "H -0.065 1.530 2.424", "H 0.753 -2.093 3.135", "H 0.032 -2.173 -0.229", "H 2.968 -0.097 0.465"], "the reactants' complex": ["O -0.884 -4.064 0.178", "Ga -0.463 -2.440 -0.589", "O 1.294 -2.245 -1.208", "O -1.625 -2.131 -2.014", "O -0.492 -0.992 0.614", "Zn 0.720 0.722 0.431", "O -0.842 1.963 0.162", "O 2.378 -0.680 0.668", "O 1.034 0.452 -1.718", "O -2.446 1.036 -1.618", "O -1.586 0.422 -2.606", "O 0.795 1.004 2.592", "O 2.267 2.288 0.339", "O -1.649 2.161 2.650", "H -0.370 -4.219 0.984", "H -2.398 1.562 2.791", "H -2.504 -2.511 -1.866", "H 3.223 -0.287 0.399", "H -0.542 2.833 -0.136", "H -1.393 -0.737 0.859", "H 2.184 -1.388 -0.001", "H 1.255 -0.503 -1.814", "H 0.132 0.536 -2.113", "H -1.785 1.401 -0.919", "H -1.668 -0.563 -2.394", "H 0.869 0.159 3.061", "H -0.097 1.368 2.830", "H 2.281 2.743 -0.519", "H 2.133 2.990 0.996", "H 1.636 -3.006 -1.698", "H -1.456 2.124 1.659"], "saddle 1": ["O -1.100 -3.785 -0.809", "Ga -0.026 -2.299 -0.630", "O 1.675 -2.591 0.075", "O 0.034 -1.412 -2.277", "O -0.675 -1.044 0.614", "Zn 0.315 0.626 1.120", "O 0.124 1.282 3.006", "O 2.155 -0.394 1.416", "O 1.221 1.772 -0.315", "O -2.572 0.874 0.036", "O -1.552 1.732 0.606", "O -1.669 0.676 -2.456", "O -2.111 2.239 2.931", "O 2.146 0.239 -2.245", "H -1.005 -4.385 -0.055", "H 2.313 -2.893 -0.588", "H -0.031 -2.014 -3.034", "H 2.094 -1.274 0.928", "H 0.806 1.916 3.273", "H -1.571 -0.718 0.395", "H 2.303 -0.616 2.348", "H 1.614 1.212 -1.055", "H 0.574 2.357 -0.742", "H -2.284 0.849 -0.925", "H -1.934 2.001 1.597", "H -1.032 -0.087 -2.417", "H -1.131 1.444 -2.701", "H -2.127 3.194 3.087", "H -0.883 1.791 3.082", "H 2.920 -0.265 -1.951", "H 1.409 -0.428 -2.316"], "intermediate 1": ["O 4.106 2.182 0.007", "Ga 2.337 1.739 0.250", "O 1.082 2.942 -0.437", "O 1.804 1.352 1.993", "O 1.983 0.207 -0.819", "Zn 0.072 -0.428 -0.865", "O -0.456 1.355 -1.907", "O 0.658 -2.300 0.138", "O -0.775 -1.585 -2.332", "O -0.933 0.033 0.812", "O -0.170 -0.460 1.957", "O -3.023 -1.608 0.790", "O -1.242 2.713 1.122", "O -1.758 -3.448 -0.706", "H 4.419 2.801 0.684", "H 1.485 3.731 -0.830", "H -0.446 2.991 0.621", "H 2.541 1.015 2.524", "H -1.392 1.589 -1.803", "H -0.061 -2.946 -0.026", "H 0.485 -1.940 1.038", "H -1.426 -1.123 -2.885", "H -1.248 -2.351 -1.904", "H -2.256 -0.963 0.842", "H 0.571 0.213 2.028", "H -3.227 -1.841 1.708", "H -2.333 -2.884 -0.118", "H 2.581 -0.527 -0.608", "H -1.192 1.725 1.055", "H -2.245 -4.266 -0.883", "H 0.058 2.080 -1.447"], "saddle 2": ["O 0.821 -0.540 -3.498", "Ga 0.181 -1.858 -2.329", "O -0.623 -3.320 -3.116", "O 1.687 -2.215 -1.274", "O -1.053 -0.971 -1.238", "Zn 0.511 1.130 -0.148", "O 1.446 2.473 1.119", "O 1.309 -0.509 0.700", "O 1.380 1.425 -1.941", "O -2.207 1.362 -1.049", "O -1.311 1.815 0.011", "O -0.609 -1.486 2.305", "O 0.309 1.973 3.459", "O -1.938 0.879 2.344", "H 0.176 -0.293 -4.178", "H -0.002 -3.814 -3.671", "H 1.728 -3.139 -0.986", "H 1.511 -1.204 -0.003", "H 1.072 2.334 2.041", "H -1.183 -1.425 -0.392", "H 0.635 -0.929 1.304", "H 2.346 1.504 -1.894", "H 1.182 0.681 -2.618", "H -1.877 0.432 -1.215", "H 0.777 1.270 3.936", "H -1.131 -2.184 1.880", "H -1.210 -0.700 2.350", "H -0.543 1.565 3.163", "H 1.272 3.402 0.898", "H -1.817 1.256 1.410", "H -2.840 1.085 2.627"], "the products' complex": ["O 1.464 -1.747 0.452", "Ga 1.288 -0.846 2.080", "O 1.112 0.962 1.589", "O -0.280 -1.335 2.967", "O 2.719 -1.125 3.221", "Zn -0.715 0.499 -1.664", "O 2.359 1.941 -0.569", "O -1.167 1.129 0.243", "O 1.167 -0.305 -1.678", "O -2.939 -0.276 -3.278", "O -1.944 0.795 -3.174", "O -1.554 -1.470 -1.296", "O 0.183 2.444 -2.098", "O -2.319 -1.108 1.305", "H 0.960 -2.574 0.442", "H 1.162 1.549 2.359", "H -0.189 -2.188 3.418", "H -3.170 -1.218 1.754", "H 1.999 1.623 0.304", "H 3.564 -1.059 2.751", "H -0.322 1.152 0.783", "H 1.823 0.402 -1.499", "H 1.261 -0.923 -0.877", "H -2.721 -0.685 -4.134", "H -0.382 3.185 -1.829", "H -2.302 -1.383 -1.926", "H -1.941 -1.492 -0.389", "H 1.000 2.509 -1.544", "H 3.207 2.372 -0.390", "H -1.721 0.442 0.687", "H -1.602 -1.269 1.989"], "intermediate 2": ["O 0.070 2.193 2.041", "Ga -1.236 2.030 0.718", "O -0.695 3.017 -0.772", "O -2.970 2.457 1.166", "O -0.975 0.202 0.320", "Zn 0.856 -0.417 -0.556", "O -0.026 -1.832 -1.671", "O 2.889 -0.900 -1.266", "O 1.885 0.604 0.993", "O 1.123 -2.228 0.934", "O 0.590 -3.386 0.250", "O 0.882 1.228 -1.918", "O -0.879 -1.399 2.481", "O -2.526 -1.047 -1.598", "H 0.313 3.113 2.221", "H -1.443 3.293 -1.323", "H -1.681 -0.163 -0.263", "H -3.284 1.926 1.913", "H 0.433 -1.986 -2.508", "H 3.388 -1.414 -0.610", "H 2.871 -1.461 -2.058", "H 2.635 1.115 0.652", "H 1.285 1.270 1.452", "H 0.422 -2.025 1.620", "H 0.288 -2.935 -0.618", "H 0.304 1.973 -1.570", "H 1.766 1.608 -2.036", "H -0.586 -0.891 3.252", "H -1.017 -0.727 1.761", "H -3.074 -1.777 -1.272", "H -1.610 -1.442 -1.736"], "saddle 3": ["O -1.861 -1.096 -1.951", "Ga -2.187 -1.816 -0.266", "O -3.064 -3.441 -0.230", "O -3.153 -0.626 0.803", "O -0.408 -1.968 0.345", "Zn 0.953 -0.417 0.321", "O 2.325 1.085 0.488", "O 2.530 -1.901 0.327", "O 0.655 -0.206 -1.764", "O -1.431 1.069 1.746", "O -0.745 1.117 0.473", "O 0.750 2.458 -2.414", "O 0.908 3.016 0.194", "O 0.718 -0.393 2.514", "H -2.544 -0.471 -2.234", "H -2.604 -4.102 -0.769", "H -3.726 -1.086 1.434", "H 3.398 -1.558 0.059", "H 2.961 1.058 -0.242", "H -0.339 -2.478 1.165", "H 2.363 -2.661 -0.255", "H -0.288 -0.483 -1.942", "H 0.713 0.744 -2.040", "H -2.177 0.424 1.498", "H -0.235 2.006 0.489", "H 0.842 2.828 -1.494", "H 1.561 2.717 -2.876", "H 1.096 3.774 0.764", "H 1.705 2.109 0.371", "H -0.114 0.137 2.557", "H 1.397 0.163 2.929"]}, "run_times": ["search by a learned potential (OrbMol-v2) plus a model of solvation (31 atoms): 855 s on 32 vCPUs (Intel Xeon).", "convergence of saddles, with the descents to their ends, by B3LYP-D4 in C-PCM water, in PySCF, 12 runs (31 atoms): 443 to 1,545 s each on 16 vCPUs (AMD EPYC, Intel Xeon).", "relaxation of the lowest candidates by B3LYP-D4 in C-PCM water, in PySCF, 9 runs (31 atoms): 360 to 816 s each on 16 vCPUs (AMD EPYC, Intel Xeon).", "search by a learned potential (OrbMol-v2) plus a model of solvation, 8 runs (12 to 31 atoms): 89 to 2,172 s each on 16 vCPUs (AMD EPYC, Intel Xeon).", "vibrations by B3LYP-D4 in C-PCM water, in PySCF, 13 runs (31 atoms): 827 to 1,698 s each on 32 vCPUs (AMD EPYC, Intel Xeon).", "def2-TZVPD single points in PySCF, in four functionals in SMD water, and in ωB97M-V also in C-PCM and a vacuum, 17 runs (31 atoms): 811 to 1,380 s each on 8 vCPUs (AMD EPYC, Intel Xeon).", "relaxation of the lowest candidates by B3LYP-D4 in C-PCM water, in PySCF (18 atoms): 276 s on 8 vCPUs (AMD EPYC).", "vibrations by B3LYP-D4 in C-PCM water, in PySCF (18 atoms): 367 s on 16 vCPUs (AMD EPYC).", "relaxation of the lowest candidates by B3LYP-D4 in C-PCM water, in PySCF, 4 runs (4 to 13 atoms): 19 to 226 s each on 4 vCPUs (AMD EPYC).", "vibrations by B3LYP-D4 in C-PCM water, in PySCF, 4 runs (4 to 13 atoms): 13 to 261 s each on 4 vCPUs (AMD EPYC, Intel Xeon).", "search by a learned potential (OrbMol-v2) plus a model of solvation, 2 runs (4 to 10 atoms): 60 to 220 s each on 4 vCPUs (AMD EPYC).", "def2-TZVPD single points in PySCF, in four functionals in SMD water, and in ωB97M-V also in C-PCM and a vacuum, 5 runs (4 to 18 atoms): 22 to 334 s each on 4 vCPUs (AMD EPYC, Intel Xeon)."]}